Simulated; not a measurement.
{"formula": "Ca8Pd3Ag2", "space_group": "Cmmm", "property": "relaxed structure and formation energy", "method": {"name": "r²SCAN", "program": "dft", "known_error": "On alloys and other crystals with few anions or none in our tests, it missed measured formation enthalpies by 0.05 eV per atom and volumes by 1.5% on average. Its competing phases and elements may have used any of our builds. Put on one zero, their energies agreed within 0.13 meV per atom in nine of ten, but about one magnetic run in fifty ended in another state."}, "notes": ["A learned potential took the relaxation's first steps, and DFT finished it. No distortion of lower symmetry was looked for, except any that an order of spins or orbitals brings, so the crystal may be unstable against one.", "The hull is built from a list of measured and predicted phases of these elements, in the same method. Most of those were relaxed by a learned potential and then loosely by DFT, which in a few left the potential's cell as it was.", "In our tests the cohesive energies of 22 transition metals missed by 0.4 eV per atom on average, and a compound carries its elements' errors in proportion.", "The states at the Fermi level are averaged over about 0.1 eV.", "A label such as Ca1 counts that element's sites, in the structure's order.", "The formation energy is relative to fcc Ca, fcc Pd (ferromagnetic in r²SCAN, unlike the real metal; the moments lower that metal by about 10 meV per Pd atom) and fcc Ag.", "Our list of phases has no other structure of this formula, so none was compared."], "values": {"formation_energy_eV_per_atom": -0.395, "energy_above_hull_meV_per_atom": 82, "cohesive_energy_eV_per_atom": 3.06, "band_gap_eV": 0.0, "states_at_fermi_level_per_eV_per_atom": 0.43, "unenhanced_sommerfeld_coefficient_mJ_per_K2_per_mol_of_atoms": 1.02, "density_g_per_cm3": 3.86, "volume_Å3_per_atom": 28.31, "magnetic_order": "none", "dimensions_of_bonding": 3, "is_polar": false, "nearest_neighbours_Å": {"Ca–Pd": 3.03, "Ca–Ag": 3.12}, "neighbours": {"Ca1": "2 Pd at 3.07 Å, 2 Ag at 3.17 Å and 6 Ca (1 at 3.45, 4 at 3.59 and 1 at 3.77 Å)", "Ca2": "4 Pd (2 at 3.03 and 2 at 3.05 Å), 2 Ag at 3.14 Å and 6 Ca (1 at 3.41, 4 at 3.57 and 1 at 3.77 Å)", "Ca3": "3 Pd (1 at 3.04 and 2 at 3.06 Å), 2 Ag at 3.12 and 3.18 Å and 6 Ca at 3.42 to 3.78 Å", "Pd1": "8 Ca (4 at 3.04 and 4 at 3.05 Å), 4 Pd at 3.57 Å and 2 Ag at 3.57 Å", "Pd2": "8 Ca (2 at 3.03, 4 at 3.06 and 2 at 3.07 Å) and 2 Pd at 3.57 Å", "Ag": "8 Ca at 3.12 to 3.18 Å and 1 Pd at 3.57 Å"}, "lowest_mixture_of_other_formulas": [{"formula": "Ca5Pd2Ag", "space_group": "I4/mcm", "share_of_atoms": 0.923, "formation_energy_eV_per_atom": -0.491, "structure_is_from": "Alexandria"}, {"formula": "CaAg", "space_group": "Cmcm", "share_of_atoms": 0.077, "formation_energy_eV_per_atom": -0.306, "structure_is_from": "the Materials Project"}], "energy_above_that_mixture_meV_per_atom": 82}, "structure": {"cell": {"a": 10.096, "b": 14.39, "c": 5.066}, "sites": [["Ca", "4i", 0, 0.1197, 0], ["Ca", "4i", 0, 0.3815, 0], ["Ca", "8q", 0.2486, 0.3812, 0.5], ["Pd", "2c", 0.5, 0, 0.5], ["Pd", "4g", 0.2514, 0, 0], ["Ag", "4j", 0, 0.2522, 0.5]], "relaxed_in": "r²SCAN", "before_relaxation": {"source": "a calculated one from the Alexandria database", "space_group": "Cmmm", "cell": {"a": 10.171, "b": 14.519, "c": 5.074}, "sites": [["Ca", "4i", 0, 0.1191, 0], ["Ca", "4i", 0, 0.3818, 0], ["Ca", "8q", 0.2484, 0.3814, 0.5], ["Pd", "2c", 0.5, 0, 0.5], ["Pd", "4g", 0.2504, 0, 0], ["Ag", "4j", 0, 0.251, 0.5]]}}, "notes_on_the_results": {"notes": ["No lower state came from starting with parallel spins."]}, "run_times": {"relaxation_and_ground_state": ["The learned potential PET-MAD, first guess at the structure, which DFT may not use (13 atoms): 11 s on 4 vCPUs (Intel Xeon).", "r²SCAN single point, 4 runs (13 atoms): from 19 s (96 k-points, light settings) to 2.3 min (32 k-points, spin-polarised) on 4 vCPUs (Intel Xeon), summing to 3.7 min.", "r²SCAN single point (13 atoms, 250 k-points): 9 s on 16 vCPUs (AMD EPYC).", "r²SCAN relaxation (13 atoms, 120 k-points, 4 steps): 19 s on 16 vCPUs (Intel Xeon).", "r²SCAN single point with band energies (13 atoms, 120 k-points, bands at 124 k-points): 14 s on 16 vCPUs (AMD EPYC).", "Together these used 27 vCPU-minutes."]}}